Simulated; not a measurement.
{"formula": "Ba3LaRu2O9", "space_group": "P6_3/mmc", "property": "a calculation that gave no result", "of": {"calculation": "the electrons' response", "settings": {"functional": "hse06"}}, "method": {"name": "the electrons' response in HSE06, for the crystal as relaxed in r²SCAN", "program": "dft"}, "notes": ["The remaining notes are on the crystal's structure and ground state.", "r²SCAN can choose the wrong magnetic order, or give one to a crystal that really has none."], "caution": "The crystal's structure or ground state is in some doubt; see the notes after the results.", "structure": {"cell": {"a": 5.959, "c": 15.134}, "sites": [["Ba", "2b", 0, 0, 0.25], ["Ba", "4f", "1/3", "2/3", 0.1121], ["La", "2a", 0, 0, 0], ["Ru", "4f", "1/3", "2/3", 0.6654], ["O", "6h", 0.5102, 0.0204, 0.25], ["O", "12k", 0.1777, 0.3554, 0.5965]], "relaxed_in": "r²SCAN", "starting_structure": "a calculated one from the Materials Project"}, "ground_state": {"method": "r²SCAN", "program": "dft", "energy_above_hull_meV_per_atom": 0, "magnetic_order": "antiferromagnetic"}, "notes_on_the_results": {"notes": ["It was stopped before it finished.", "The remaining notes are on the crystal's structure and ground state.", "Without a U, the gap in r²SCAN of a compound with moments on an open d shell can be several times too narrow.", "The ground state leaves out spin–orbit coupling, which is strong on Ru, and can change or remove the moments, and with them the order and any gap."]}, "run_times": {"this_calculation": ["HSE06 single point (60 atoms, 12 k-points, spin-polarised): 2.3 min on 16 vCPUs (AMD EPYC).", "HSE06 DFPT permittivity and Born charges with their ground state, unfinished (60 atoms, 12 k-points, spin-polarised): 10 h on 32 vCPUs (AMD EPYC).", "Together these used 321 vCPU-hours."]}}